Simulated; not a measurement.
{"formula": "SrIn5Al", "space_group": "P4/mmm", "property": "orbital make-up of the electronic states", "method": {"name": "r²SCAN, with Löwdin's projections of the states", "program": "our DFT code", "known_error": "In our tests on 61 crystals, our DFT code and VASP agreed within 0.05 eV on a centre and 1 point on a share nine times in ten, but another choice of orbitals often changes a share by 10 to 60% of itself, and typically moves a centre by 0.1 eV, or by 0.3 for an early metal's d and 0.7 for a metal's p."}, "notes": ["Our DFT code projects the states on free atoms' orbitals, made orthogonal by Löwdin's method, and our own script averages over energy, so counts and shares are approximate.", "A shell's centre is the mean energy of the middle 80% of its filled states, over all its element's atoms, and its marks are the means around their 10% and 90% points. Its count includes its share of the bonds, so a formally empty shell has one too.", "Energies are from the Fermi level, and states are counted down to −17 eV. A shell may have gaps between its marks, so its centre is a mean and needn't be a level. Weight in a distant band can pull a mark far out, and the centre too.", "Densities of states are of both spins, and are converged to about 5%, except beside narrow peaks and in dips. Those at the Fermi level are averaged over about 0.1 eV, so beside a steep edge they take in its tail.", "The rest of the states lies in shells that aren't named, such as most elements' outer s, or in no orbital, as between the atoms. Most metals' empty p shells aren't projected on, so their neighbours' counts and shares take in part of that weight.", "The empty d shell of Sr is projected on for the shares, and not for the counts.", "The d shell of Sr is wide enough to take in part of the neighbours' states, so its weight at the Fermi level can be too high.", "These states are calculated without spin–orbit coupling, which would split In 5p."], "values": {"filled_shells": {"In 5s": {"electrons_per_atom": 1.3, "centre_eV": -4.93, "lower_mark_eV": -8.1, "upper_mark_eV": -1.2}, "In 5p": {"electrons_per_atom": 1.9, "centre_eV": -2.84, "lower_mark_eV": -7.0, "upper_mark_eV": -0.5}, "Al 3p": {"electrons_per_atom": 2.2, "centre_eV": -4.04, "lower_mark_eV": -7.4, "upper_mark_eV": -1.1}}, "states_at_the_fermi_level_per_eV_per_atom": 0.38, "mean_states_per_eV_per_atom_in_ranges_from_the_fermi_level": {"−1.5 to 0 eV": 0.44, "−0.3 to 0 eV": 0.38, "0 to 0.3 eV": 0.36, "0 to 1.5 eV": 0.42}, "shares_at_the_fermi_level_percent": {"In 5p": 61, "In 5s": 18, "Sr 4d": 11, "Al 3p": 6, "the rest": 5}, "states_at_the_fermi_level_per_eV_per_atom_of_its_element": {"Sr 4d": 0.29, "In 5s": 0.094, "In 5p": 0.33, "Al 3p": 0.15}}, "structure": {"cell": {"a": 4.933, "c": 7.709}, "sites": [["Sr", "1a", 0, 0, 0], ["In", "1c", 0.5, 0.5, 0], ["In", "4i", 0, 0.5, 0.2982], ["Al", "1b", 0, 0, 0.5]], "relaxed_in": "r²SCAN", "starting_structure": "a calculated one from the Alexandria database"}, "ground_state": {"method": "r²SCAN", "program": "our DFT code", "energy_above_hull_meV_per_atom": 85, "magnetic_order": "none"}, "notes_on_the_results": {"notes": ["Within 1.5 eV of the Fermi level the density of states, per eV and atom and averaged over about 0.1 eV, is highest (0.54) at −0.60 eV. Within 1.5 eV of the Fermi level it is lowest (0.33) at the lower end of that range."]}, "run_times": {"this_property": ["Our DFT code, r²SCAN single point with density of states, 2 runs (7 atoms, 245 k-points, 1,521-point k-mesh for the density of states): 18 to 43 s each on 4 vCPUs.", "Of these, the runs added for the analysis of the shells (methods run: r²SCAN) used 2.9 vCPU-minutes.", "Of these, the runs added for the analysis of the Fermi level (methods run: r²SCAN) used 72 vCPU-seconds.", "A calculation may also rest on runs that weren't added for it."]}}